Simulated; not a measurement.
{"formula": "Pb6Sb2O13", "space_group": "Imm2", "property": "electric field gradients and quadrupole couplings", "method": {"name": "r²SCAN", "program": "dft", "known_error": "In our tests on 74 crystals, 83 quadrupole couplings of various elements lay typically 10% from the measured ones, and within 25% four times in five, though small ones can be far off."}, "notes": ["The gradients are for atoms at rest. Vzz is the tensor's principal value of largest size. A coupling is the size of eQVzz/h, for the isotope's tabulated quadrupole moment Q (Stone, IAEA, INDC(NDS)-0833, 2021). A site's number counts its element's sites in the structure's order.", "Spin–orbit coupling is left out, which can move the gradients at and beside Pb and Sb. In our tests it moved some heavy elements' by next to nothing, and Bi's in Bi₂Se₃ by over half.", "We haven't compared a gradient at Pb1, Pb2 and Pb3 with measurement, so the known error doesn't cover it.", "The remaining notes are on the crystal's structure and ground state.", "The gap in r²SCAN is typically 20 to 30% too narrow, by our tests."], "caution": "Some of these results are doubtful; see the notes after them.", "values": {"sites": {"Pb1": {"Vzz_1e21_V_per_m2": -13.7, "asymmetry": 0.74}, "Pb2": {"Vzz_1e21_V_per_m2": -22.0, "asymmetry": 0.63}, "Pb3": {"Vzz_1e21_V_per_m2": 12.7, "asymmetry": 0.92}, "Sb": {"Vzz_1e21_V_per_m2": 6.88, "asymmetry": 0.29, "Vzz_axis": "towards a neighbouring O", "isotope": "121Sb", "quadrupole_coupling_size_MHz": 90.4, "highest_NQR_line_MHz": 26.7}, "O1": {"Vzz_1e21_V_per_m2": 10.3, "asymmetry": 0.58, "isotope": "17O", "quadrupole_coupling_size_MHz": 6.39, "highest_NQR_line_MHz": 1.81}, "O2": {"Vzz_1e21_V_per_m2": -0.79, "asymmetry": 0.83, "isotope": "17O", "quadrupole_coupling_size_MHz": 0.486, "highest_NQR_line_MHz": 0.132}, "O3": {"Vzz_1e21_V_per_m2": -8.58, "asymmetry": 0.71, "isotope": "17O", "quadrupole_coupling_size_MHz": 5.31, "highest_NQR_line_MHz": 1.48}, "O4": {"Vzz_1e21_V_per_m2": 10.7, "asymmetry": 0.45, "isotope": "17O", "quadrupole_coupling_size_MHz": 6.65, "highest_NQR_line_MHz": 1.93}, "O5": {"Vzz_1e21_V_per_m2": 7.93, "asymmetry": 0.92, "isotope": "17O", "quadrupole_coupling_size_MHz": 4.91, "highest_NQR_line_MHz": 1.32}, "O6": {"Vzz_1e21_V_per_m2": 8.79, "asymmetry": 0.7, "isotope": "17O", "quadrupole_coupling_size_MHz": 5.44, "highest_NQR_line_MHz": 1.51}, "O7": {"Vzz_1e21_V_per_m2": 8.24, "asymmetry": 0.93, "isotope": "17O", "quadrupole_coupling_size_MHz": 5.1, "highest_NQR_line_MHz": 1.37}}}, "structure": {"cell": {"a": 7.583, "b": 7.647, "c": 10.816}, "sites": [["Pb", "4c", 0.2499, 0, 0], ["Pb", "4c", 0.2528, 0, 0.4992], ["Pb", "4d", 0, 0.2466, 0.7467], ["Sb", "4d", 0, 0.2506, 0.2513], ["O", "2a", 0, 0, 0.3094], ["O", "2a", 0, 0, 0.6165], ["O", "2a", 0, 0, 0.9081], ["O", "2b", 0, 0.5, 0.1942], ["O", "2b", 0, 0.5, 0.589], ["O", "8e", 0.1893, 0.2866, 0.3743], ["O", "8e", 0.192, 0.2149, 0.1283]], "relaxed_in": "r²SCAN", "starting_structure": "a guess, made by putting other elements into another crystal's structure, and relaxing or resizing it with learned potentials"}, "ground_state": {"method": "r²SCAN", "program": "dft", "energy_above_hull_meV_per_atom": 0, "magnetic_order": "none"}, "notes_on_the_results": {"notes": ["By Löwdin's projections, Sb's p orbital along the axis of Vzz holds 0.58 electrons, and the two across it 0.59 each on average. These counts move charge from anions to cations, so they compare only between sites with like neighbours, and to about 0.03 electron. In our tests an imbalance of under 0.2 electron followed the gradient poorly.", "Where the asymmetry is near 1, Vzz's sign and axis say little."]}, "run_times": {"this_property": ["r²SCAN single point with electric field gradients (21 atoms, 5×5×5 k-mesh): 65 s on 4 vCPUs (Intel Xeon).", "r²SCAN single point (21 atoms, 5×5×5 k-mesh): 94 s on 4 vCPUs (Intel Xeon).", "Together these used 11 vCPU-minutes."]}}